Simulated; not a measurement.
{"formula": "Ba6Sr2Mg", "space_group": "C2/m", "property": "vacancy", "of": {"defect": "Sr vacancy", "ends_as": "Mg on Sr's site beside a vacancy of Mg", "charge": 0}, "method": {"name": "r²SCAN supercell, relaxed in a fixed cell", "program": "dft", "known_error": "In 25 pure metals the vacancy's energy was 0.3 eV from the measured one on average and up to 1.1 eV off; no alloy or metallic compound was checked, and of magnetic compounds only two oxides, whose O vacancies were 0.3 and 0.9 eV too high."}, "notes": ["It is in an antiferromagnetic supercell of 54 atoms that repeats every 13.3 Å.", "In the compound the chemical potential of Sr is at most its element's, and wherever it is lower, the vacancy costs less by as much."], "caution": "Some of these results are doubtful; see the notes after them.", "structure": {"cell": {"a": 21.356, "b": 4.424, "c": 11.454, "beta": 99.1}, "sites": [["Ba", "4i", 0.1451, 0, 0.4551], ["Ba", "4i", 0.2811, 0, 0.1848], ["Ba", "4i", 0.4013, 0, 0.9084], ["Sr", "4i", 0.0386, 0, 0.751], ["Mg", "2d", 0, 0.5, 0.5]], "relaxed_in": "r²SCAN", "starting_structure": "a calculated one from the Alexandria database"}, "values": {"formation_energy_with_its_atom_put_in_its_element_eV": 0.71, "the_same_with_no_atom_moved_eV": 1.22, "element_as": "fcc Sr (space group Fm-3m, ferromagnetic in r²SCAN, unlike the real metal; the moments lower that metal by about 8 meV per Sr atom)", "change_of_net_moment_muB": 0.9}, "ground_state": {"method": "r²SCAN", "program": "dft", "energy_above_hull_meV_per_atom": 15, "magnetic_order": "antiferromagnetic"}, "notes_on_the_results": {"notes": ["Those differ slightly, which adds to the error of any difference between the runs, and can by itself fail a check.", "Relaxing moves the nearest atoms: 2 Mg by 0.31 to 3.30 Å inwards; 3 Ba by 0.17 Å inwards on average. That counts only the distance from the site, and the whole move is up to 3.93 Å. One Mg atom moves into the empty site and leaves its own, so the defect is an antisite beside a vacancy of Mg. The only distance that shortens by 0.4 Å or more, to under 3.6 Å, is Mg–Mg, from 4.42 to 3.36 Å.", "A learned potential (PET-OMat) gave DFT its first guess. It also pushed the atoms around this vacancy to look for other minima, and the lowest that it reached in that way led DFT to the form that counts. Such a search can miss a still lower one. Also relaxed: the same site from its first guess, 0.42 eV higher (its largest move is Mg's 0.65 Å). That comparison is only on the relaxation's coarser k-points.", "The remaining notes are on the crystal's structure and ground state.", "Only some starts reach its moments, and DFT often gives such a metal moments that the real one lacks, so this one's may not be real."]}, "run_times": {"this_property": ["The learned potential PET-OMat, relaxations of a supercell with a vacancy (53 atoms, 1 defect position): 24 s on 16 vCPUs (Intel Xeon).", "r²SCAN relaxation in a fixed cell, 4 runs (6 k-points, spin-polarised): from 12 min (53 atoms, 9 steps) to 48 min (53 atoms, 14 steps) on 16 vCPUs (Intel Xeon), summing to 87 min.", "r²SCAN single point, 3 runs (spin-polarised): from 2.4 min (18 atoms, 18 k-points) to 59 min (53 atoms, 48 k-points) on 16 vCPUs (Intel Xeon), summing to 66 min.", "r²SCAN single point, with its SCF unconverged (53 atoms, 6 k-points, spin-polarised): 21 min on 16 vCPUs (Intel Xeon).", "r²SCAN single point (53 atoms, 6 k-points, spin-polarised): 62 min on 32 vCPUs (Intel Xeon).", "Together these used 80 vCPU-hours.", "Its runs, timed or not, include those on the perfect crystal, but not any shared ones behind its element's energy."]}}